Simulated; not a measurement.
{"formula": "Ba3Ti2S7", "space_group": "I4/mmm", "property": "refractive index and optical absorption", "method": {"name": "r²SCAN by independent particles, moved to HSE06's gap, without excitons, local fields, phonons or spin–orbit coupling", "program": "dft", "known_error": "In our tests on 54 crystals with direct gaps over 1.2 eV, it missed the refractive index measured below the gap by 3% on average, while Abbe numbers were about a quarter too high, and absorption near the edge was often only half the measured."}, "caution": "Some of these results are doubtful; see the notes after them.", "structure": {"cell": {"a": 4.796, "c": 25.34}, "sites": [["Ba", "2a", 0, 0, 0], ["Ba", "4e", 0, 0, 0.1812], ["Ti", "4e", 0, 0, 0.4015], ["S", "2b", 0, 0, 0.5], ["S", "4e", 0, 0, 0.3058], ["S", "8g", 0, 0.5, 0.0951]], "relaxed_in": "r²SCAN", "starting_structure": "a calculated one from the Alexandria database"}, "values": {"refractive_index_at_long_wavelengths": 3.2, "electronic_permittivity": 10.3, "refractive_index_at_589_nm": 3.9, "refractive_index_at_589_nm_by_polarisation": {"across c": 3.93, "along c": 3.84}, "birefringence_at_long_wavelengths": 0.299, "birefringence_at_589_nm": 0.095, "abbe_number": null, "onset_of_direct_absorption_at_1_per_μm_eV": 0.82, "onset_above_band_gap_eV": 0.23, "onset_of_direct_absorption_at_10_per_μm_eV": 1.66, "direct_absorption_at_589_nm_per_μm": 23, "efficiency_of_an_ideal_solar_cell_0.5_μm_thick_by_direct_absorption_percent": 15.0}, "ground_state": {"method": "r²SCAN", "program": "dft", "energy_above_hull_meV_per_atom": 38, "magnetic_order": "none"}, "notes_on_the_results": {"notes": ["Every transition is moved up by 0.47 eV, which makes the least direct gap 0.82 eV, as in HSE06. The band gap in HSE06 is 0.59 eV, and without phonons nothing is absorbed between the two.", "The transition across r²SCAN's least direct gap, at Γ, is weak: its Kane energy 2|p|²/m is 0.86 eV, as a mean over polarisations (1.3 across c and 0.00 along c). That is summed over the 3 transitions within about 0.03 eV of the lowest. The first transition at that point whose mean Kane energy is 1 eV or more lies 0.54 eV higher.", "Some polarisation reaches 1 per μm at 0.82 eV, and at 1.46 eV all of them do, a spread of 0.64 eV. By axis, it is first reached at 0.82 eV across c and 1.46 eV along c.", "Up to 8 eV, the mean ε₂, smoothed, has peaks of 2.0 at 1.0 eV, 14 at 2.5 eV and 7.2 at 5.9 eV.", "Light of 589 nm lies above the direct gap, so the index there is the real part of a complex one, which we haven't tested and which can change fast with the wavelength. The mean index doesn't rise from 656 nm to 486, where it is 3.82 and 3.06, so it has no Abbe number.", "Sunlight (AM1.5G) offers 62.8 mA/cm² above the band gap of 0.59 eV, of which a film 500 nm thick on a mirror, with no reflection at its front, absorbs 51.5 by direct transitions. With only the radiative loss of a perfect absorber with that gap, a film's efficiency would be 15.0%. That is as uncertain as the absorption near the edge.", "The shift exceeds the gap that it corrects, so the strength of the absorption near the edge is uncertain.", "Spin–orbit coupling, which is left out, narrows the least direct gap by 0.06 eV, and may move the onsets by as much.", "The onsets share the error of HSE06's gap. In our tests on 27 semiconductors to which it gave under 1 eV, HSE06 missed the measured gap by 0.2 eV on average.", "The remaining notes are on the crystal's structure and ground state.", "In r²SCAN, a gap as narrow as this crystal's is often half the real one, or less."]}, "run_times": {"this_property": ["HSE06 single point with band energies, 2 runs (12 atoms, 64 k-points): 20 s (bands at 2 k-points) and 30 s (bands at 3 k-points) on 16 vCPUs (AMD EPYC).", "HSE06 single point (12 atoms, 64 k-points): 28 min on 16 vCPUs (AMD EPYC).", "r²SCAN single point with independent-particle optics, 2 runs (12 atoms, 128 k-points): 18 s (1 k-point for the optics, 41 empty bands) and 7.0 min (79 empty bands) on 4 vCPUs (AMD EPYC).", "Together these used 8.3 vCPU-hours."]}}